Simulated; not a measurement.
{"material": "SiH on MoS₂", "family": "stacked monolayers of unlike semiconductors", "design": {"first": "MoS2", "second": "SiH"}, "what": "The band offsets of one monolayer on another. The barrier for an electron is the second sheet's conduction edge less the first's, and for a hole the first's valence edge less the second's. Where a sheet's two faces are of different elements, the one named last faces the other sheet. A polar sheet's free structure may be given either way up. No sheet's stability was tested. Structures are Cartesian, in Å.", "method": "Each free sheet is relaxed in r²SCAN+rVV10 within its structure type, after a rough relaxation in PBEsol. Its band edges against the vacuum are HSE06's, with r²SCAN's shift by spin–orbit coupling. A slightly strained common cell, relaxed in r²SCAN+rVV10, adds the dipole that joining makes. It stands for a twisted or incommensurate stack, on which the spacing and binding depend. The sheets' mixing of states and screening of each other are left out, as are excitons, and an alloy is one ordered cell. All is in VASP, without spin polarisation.", "check_against_measurements": {"summary": "No barrier for electrons was scored against a measurement in this family. Five between dichalcogenides of Mo, W or Pt were missed by 0.07 eV on average (Baranowski 2017, Li 2021, Catanzaro 2023, Zhao 2024, Zhang 2025). The one that was found for another sheet, from MoS₂ into BN, is converted from two measurements for holes that disagree (Xing 2020, Huberich 2026), and the calculation is 1.3 eV under their mean. The barrier for holes failed its check, mostly through doubtful measurements that it missed by up to 2.8 eV, as from WSe₂ into SnS₂ (Zribi 2019). It was 0.4 to 0.5 eV too small into BN from three dichalcogenides (Ulstrup 2019, Sushko 2020, Magorrian 2022), and 0.4 too large from MoSe₂ into PbI₂ (Xiao 2020). From WS₂ into GaS it is 0.97 eV, against 0.58 for stoichiometric GaS and 0.92 for a sulphur-poor film (Lu 2021). The least change below is a guess from those misses. No binding energy was checked.", "properties": {"barrier for electrons": {"bar": "unchecked", "least_change_taken_as_resolved": "0.6 eV"}}, "failed": {"barrier for holes": "an error in a change of 1.12 eV, against a bar of 0.35 and 1.07 for predicting no change, mostly through three doubtful measurements among nine"}}, "first": {"name": "MoS2", "formula": "MoS2", "structure_type": "trigonal prisms, like MoS₂", "edges_against_the_facing_vacuum_eV": {"r2SCAN": {"valence": -6.111, "conduction": -4.344}, "HSE06": {"valence": -6.361, "conduction": -4.207}, "HSE06_with_spin_orbit_shift": {"valence": -6.286, "conduction": -4.212}}, "edges_in_this_cell's_zone": ["K", "K"], "gap_eV": 2.074, "least_direct_gap_eV": 2.074, "vacuum_rise_from_far_to_facing_side_eV": 0.0, "before_relaxing": {"symbols": ["S", "Mo", "S"], "cell": [[3.1571, 0.0, 0.0], [-1.57855, 2.734129, 0.0], [0.0, 0.0, 17.153204]], "positions": [[-0.0, 1.822753, 7.0], [0.0, 0.0, 8.576602], [-0.0, 1.822753, 10.153204]]}, "relaxed": {"symbols": ["S", "Mo", "S"], "cell": [[3.174149, 0.0, 0.0], [-1.587075, 2.748894, 0.0], [0.0, 0.0, 17.111484]], "positions": [[-0.0, 1.832596, 7.0], [-0.0, 0.0, 8.555742], [-0.0, 1.832596, 10.111484]]}}, "second": {"name": "SiH", "formula": "SiH", "structure_type": "a honeycomb capped on both sides", "edges_against_the_facing_vacuum_eV": {"r2SCAN": {"valence": -5.288, "conduction": -2.831}, "HSE06": {"valence": -5.566, "conduction": -2.642}, "HSE06_with_spin_orbit_shift": {"valence": -5.55, "conduction": -2.643}}, "edges_in_this_cell's_zone": ["Γ", "M"], "gap_eV": 2.907, "least_direct_gap_eV": 3.195, "vacuum_rise_from_far_to_facing_side_eV": -0.0, "before_relaxing": {"symbols": ["H", "Si", "Si", "H"], "cell": [[3.7074, 0.0, 0.0], [-1.8537, 3.210703, 0.0], [0.0, 0.0, 17.428893]], "positions": [[0.0, 0.0, 7.0], [0.0, 0.0, 8.42], [-0.0, 2.140468, 9.008893], [-0.0, 2.140468, 10.428893]]}, "relaxed": {"symbols": ["H", "Si", "Si", "H"], "cell": [[3.856507, 0.0, 0.0], [-1.928253, 3.339833, 0.0], [0.0, 0.0, 17.708693]], "positions": [[0.0, 0.0, 7.0], [0.0, 0.0, 8.491607], [0.0, 2.226555, 9.217086], [0.0, 2.226555, 10.708693]]}}, "alignment": "type II, with electrons in MoS₂ and holes in SiH, 1.37 eV apart", "barriers_from_first_into_second_eV": {"electron": 1.536, "hole": -0.702}, "stack": {"principal_strains": [[0.0055, 0.0055], [-0.0054, -0.0054]], "spacing_A": 2.677, "rigid_binding_meV_per_A2": 9.93, "rise_of_second_sheet_by_the_dipole_eV": -0.033, "before_relaxing": {"symbols": ["S", "Mo", "S", "S", "Mo", "S", "S", "Mo", "S", "S", "Mo", "S", "S", "Mo", "S", "S", "Mo", "S", "S", "Mo", "S", "S", "Mo", "S", "S", "Mo", "S", "S", "Mo", "S", "S", "Mo", "S", "S", "Mo", "S", "S", "Mo", "S", "H", "Si", "Si", "H", "H", "Si", "Si", "H", "H", "Si", "Si", "H", "H", "Si", "Si", "H", "H", "Si", "Si", "H", "H", "Si", "Si", "H", "H", "Si", "Si", "H", "H", "Si", "Si", "H", "H", "Si", "Si", "H"], "cell": [[11.507209, 0.0, 0.0], [-5.753605, 9.965535, 0.0], [0.0, 0.0, 23.601177]], "positions": [[-1.327756, 7.921323, 7.0], [-2.655511, 9.198956, 8.555742], [-1.327756, 7.921323, 10.111484], [1.770339, 7.154743, 7.0], [0.442584, 8.432376, 8.555742], [1.770339, 7.154743, 10.111484], [4.868434, 6.388163, 7.0], [3.540679, 7.665796, 8.555742], [4.868434, 6.388163, 10.111484], [7.966529, 5.621584, 7.0], [6.638774, 6.899217, 8.555742], [7.966529, 5.621584, 10.111484], [-0.442586, 4.855004, 7.0], [-1.77034, 6.132637, 8.555742], [-0.442586, 4.855004, 10.111484], [2.655509, 4.088424, 7.0], [1.327754, 5.366057, 8.555742], [2.655509, 4.088424, 10.111484], [5.753604, 3.321845, 7.0], [4.425849, 4.599478, 8.555742], [5.753604, 3.321845, 10.111484], [8.851699, 2.555265, 7.0], [7.523944, 3.832898, 8.555742], [8.851699, 2.555265, 10.111484], [0.442585, 1.788686, 7.0], [-0.88517, 3.066319, 8.555742], [0.442585, 1.788686, 10.111484], [3.540679, 1.022106, 7.0], [2.212925, 2.299739, 8.555742], [3.540679, 1.022106, 10.111484], [6.638774, 0.255526, 7.0], [5.311019, 1.533159, 8.555742], [6.638774, 0.255526, 10.111484], [3.983264, 9.454482, 7.0], [8.409114, 0.76658, 8.555742], [3.983264, 9.454482, 10.111484], [-4.425851, 8.687902, 7.0], [0.0, 0.0, 8.555742], [-4.425851, 8.687902, 10.111484], [-3.525737, 6.81369, 16.601177], [-3.525737, 6.81369, 15.10957], [-1.607869, 5.706409, 14.384091], [-1.607869, 5.706409, 12.892484], [0.309999, 6.81369, 16.601177], [0.309999, 6.81369, 15.10957], [2.227868, 5.706409, 14.384091], [2.227868, 5.706409, 12.892484], [4.145736, 6.81369, 16.601177], [4.145736, 6.81369, 15.10957], [6.063604, 5.706409, 14.384091], [6.063604, 5.706409, 12.892484], [-1.607868, 3.491845, 16.601177], [-1.607868, 3.491845, 15.10957], [0.31, 2.384564, 14.384091], [0.31, 2.384564, 12.892484], [2.227868, 3.491845, 16.601177], [2.227868, 3.491845, 15.10957], [4.145736, 2.384564, 14.384091], [4.145736, 2.384564, 12.892484], [6.063604, 3.491845, 16.601177], [6.063604, 3.491845, 15.10957], [7.981472, 2.384564, 14.384091], [7.981472, 2.384564, 12.892484], [0.31, 0.17, 16.601177], [0.31, 0.17, 15.10957], [-3.525737, 9.028254, 14.384091], [-3.525737, 9.028254, 12.892484], [4.145736, 0.17, 16.601177], [4.145736, 0.17, 15.10957], [0.309999, 9.028254, 14.384091], [0.309999, 9.028254, 12.892484], [7.981473, 0.17, 16.601177], [7.981473, 0.17, 15.10957], [4.145735, 9.028254, 14.384091], [4.145735, 9.028254, 12.892484]]}, "relaxed": {"symbols": ["S", "Mo", "S", "S", "Mo", "S", "S", "Mo", "S", "S", "Mo", "S", "S", "Mo", "S", "S", "Mo", "S", "S", "Mo", "S", "S", "Mo", "S", "S", "Mo", "S", "S", "Mo", "S", "S", "Mo", "S", "S", "Mo", "S", "S", "Mo", "S", "H", "Si", "Si", "H", "H", "Si", "Si", "H", "H", "Si", "Si", "H", "H", "Si", "Si", "H", "H", "Si", "Si", "H", "H", "Si", "Si", "H", "H", "Si", "Si", "H", "H", "Si", "Si", "H", "H", "Si", "Si", "H"], "cell": [[11.507209, 0.0, 0.0], [-5.753605, 9.965535, 0.0], [0.0, 0.0, 23.490857]], "positions": [[-1.327839, 7.920712, 7.001164], [-2.655776, 9.198421, 8.55196], [-1.328346, 7.920536, 10.10589], [1.769784, 7.155047, 7.000933], [0.442212, 8.432767, 8.55242], [1.769322, 7.157008, 10.103761], [4.867808, 6.388081, 7.001348], [3.540067, 7.665919, 8.550858], [4.86632, 6.389405, 10.103089], [7.966337, 5.621991, 7.00158], [6.638213, 6.898849, 8.551688], [7.966897, 5.621495, 10.104732], [-0.442047, 4.855283, 7.000897], [-1.770163, 6.132305, 8.552732], [-0.440277, 4.854255, 10.103517], [2.655197, 4.08799, 7.001509], [1.328171, 5.36617, 8.552408], [2.655376, 4.087418, 10.104349], [5.753559, 3.321827, 7.00186], [4.425691, 4.599378, 8.55291], [5.754591, 3.322179, 10.104804], [8.851968, 2.555788, 7.000921], [7.524096, 3.833089, 8.552333], [8.854552, 2.555858, 10.099289], [0.44222, 1.788381, 7.000124], [-0.884437, 3.0664, 8.550222], [0.442538, 1.786189, 10.096658], [3.540904, 1.021543, 7.001436], [2.213201, 2.299211, 8.551262], [3.539832, 1.019908, 10.103769], [6.639148, 0.255475, 7.001329], [5.310914, 1.533322, 8.552689], [6.639485, 0.257218, 10.102654], [3.983562, 9.454202, 7.0], [8.409094, 0.767226, 8.549863], [3.982738, 9.455862, 10.095563], [-4.425886, 8.688213, 7.000488], [-0.000189, -0.000429, 8.548976], [-4.428153, 8.687253, 10.099765], [-3.525863, 6.813711, 16.490767], [-3.525447, 6.813761, 14.999273], [-1.608213, 5.707017, 14.269649], [-1.608581, 5.707087, 12.777778], [0.309947, 6.813482, 16.490731], [0.310189, 6.813705, 14.999167], [2.227885, 5.706414, 14.269894], [2.227819, 5.706034, 12.778045], [4.145684, 6.813224, 16.49085], [4.145998, 6.813712, 14.999484], [6.063989, 5.706352, 14.270055], [6.064256, 5.70592, 12.778222], [-1.608219, 3.491999, 16.49082], [-1.607643, 3.491925, 14.999361], [0.30979, 2.385779, 14.272017], [0.3095, 2.386306, 12.781346], [2.228032, 3.491815, 16.490836], [2.228036, 3.49192, 14.99947], [4.145875, 2.385136, 14.269909], [4.145867, 2.385204, 12.777966], [6.063391, 3.491921, 16.49084], [6.063823, 3.491853, 14.999541], [7.980386, 2.384631, 14.271175], [7.979589, 2.384211, 12.780066], [0.310146, 0.170006, 16.490857], [0.310249, 0.170064, 14.999393], [-3.524643, 9.028823, 14.270902], [-3.523962, 9.028953, 12.779587], [4.145987, 0.170151, 16.490794], [4.145987, 0.17001, 14.999338], [0.30981, 9.027803, 14.269837], [0.309671, 9.0271, 12.778137], [7.981307, 0.169875, 16.49083], [7.98169, 0.169931, 14.999367], [4.146054, 9.02754, 14.272554], [4.146238, 9.026772, 12.78201]]}}, "run_times": ["r²SCAN+rVV10 relaxation of a free sheet in VASP, on 10×10 k-points (3 atoms): 214 s on 16 vCPUs (AMD EPYC).", "r²SCAN and HSE06 bands of a free sheet in VASP, on 18×18 k-points (3 atoms): 207 s on 16 vCPUs (AMD EPYC).", "r²SCAN bands of a free sheet with spin–orbit coupling in VASP, on 36×36 k-points (3 atoms): 238 s on 16 vCPUs (AMD EPYC).", "r²SCAN+rVV10 relaxation of a free sheet in VASP, on 8×8 k-points (4 atoms): 206 s on 16 vCPUs (AMD EPYC).", "r²SCAN and HSE06 bands of a free sheet in VASP, on 12×12 k-points (4 atoms): 108 s on 16 vCPUs (Intel Xeon).", "r²SCAN bands of a free sheet with spin–orbit coupling in VASP, on 24×24 k-points (4 atoms): 93 s on 16 vCPUs (AMD EPYC).", "r²SCAN+rVV10 search for the stack's spacing in VASP, on 2×2 k-points (75 atoms): 1,114 s on 60 vCPUs (Intel Xeon).", "r²SCAN+rVV10 relaxation of the stack in VASP, on 2×2 k-points (75 atoms): 600 s on 60 vCPUs (AMD EPYC).", "r²SCAN+rVV10 energy and dipole of the stack in VASP, on 2×2 k-points (75 atoms): 389 s on 60 vCPUs (AMD EPYC).", "r²SCAN+rVV10 energy and dipole of the stack's lower sheet in VASP, on 2×2 k-points (39 atoms): 256 s on 60 vCPUs (Intel Xeon).", "r²SCAN+rVV10 energy and dipole of the stack's upper sheet in VASP, on 2×2 k-points (36 atoms): 115 s on 60 vCPUs (Intel Xeon)."]}